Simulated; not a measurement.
{"formula": "Cu2MnCr3O8", "space_group": "R-3m", "property": "magnetic ordering temperature, exchange couplings and magnons", "method": {"name": "r²SCAN linear response, with a classical Monte Carlo", "program": "The DFT code and UppASD 6.0.2"}, "notes": ["The spins are turned slightly, with all the electrons free to relax, and the energy is mapped on E = −Σ J e·e over pairs of unit vectors, so a positive J favours parallel spins.", "The response leaves out the U with which the crystal was relaxed.", "The Curie–Weiss temperature is much rougher than an ordering temperature, and can have the wrong sign where couplings compete.", "A coupling's neighbours are the number of such pairs that an atom of its first site has, on average.", "The remaining notes are on the crystal's structure and ground state.", "r²SCAN+U can choose the wrong magnetic order, or give one to a crystal that really has none."], "caution": "Some of these results are doubtful; see the notes after them.", "values": {"curie_temperature_K": 56, "mean_field_temperature_K": 69, "curie_weiss_temperature_K": 68, "model_keeps_the_order": true, "magnon_bandwidth_meV": 28, "spin_wave_stiffness_meV_Å2": 80, "exchange_stiffness_pJ_per_m": 2.4, "mean_spins_with_what_they_induce_μB": {"Mn": 3.05, "Cr": 2.65}, "chief_couplings": [{"pair": "Mn–Cr", "distance_Å": 2.92, "neighbours": 6, "J_meV": 1.9}, {"pair": "Mn–Cr", "distance_Å": 5.11, "neighbours": 12, "J_meV": 0.62}, {"pair": "Cr–Cr", "distance_Å": 2.97, "neighbours": 4, "J_meV": -2.81}, {"pair": "Cr–Cr", "distance_Å": 5.03, "neighbours": 4, "J_meV": 1.58}, {"pair": "Cr–Cr", "distance_Å": 5.14, "neighbours": 4, "J_meV": 0.71}, {"pair": "Cr–Cr", "distance_Å": 5.84, "neighbours": 4, "J_meV": 1.03}, {"pair": "Cr–Cr", "distance_Å": 5.84, "neighbours": 2, "J_meV": -0.94}, {"pair": "Cr–Cr", "distance_Å": 6.55, "neighbours": 8, "J_meV": 0.59}]}, "structure": {"cell": {"a": 5.937, "c": 14.183}, "sites": [["Cu", "6c", 0, 0, 0.3738], ["Mn", "3a", 0, 0, 0], ["Cr", "9d", 0.5, 0, 0.5], ["O", "6c", 0, 0, 0.2365], ["O", "18h", 0.146, 0.854, 0.0852]], "relaxed_in": "r²SCAN+U (U = 3 eV on Cu, 1.7 eV on Mn and 1 eV on Cr)", "starting_structure": "a guess, made by putting other elements into another crystal's structure, and relaxing or resizing it with learned potentials"}, "ground_state": {"method": "r²SCAN+U", "program": "dft", "energy_above_hull_meV_per_atom": 9, "magnetic_order": "ferrimagnetic"}, "notes_on_the_results": {"notes": ["An oxide or a halide without a gap is often a false metal, whose couplings can be far from the real crystal's.", "In this calculation it is a metal. The moment on Cu (0.30 μB) counts as induced, and not as a spin. Induced moments are by Hirshfeld's partitioning.", "All of one atom's couplings add up to: Mn +22.2, Cr +15.9 meV. The model fades them out between 12 and 24 Å, and each sum is of the faded ones, though the chief couplings are given whole. Couplings that aren't listed change these sums markedly.", "In the model this order is stable against every small turn, so no spiral, canting or other order lies lower.", "Couplings that oppose this order cancel 41% of those that favour it. The Monte Carlo's figure is sensitive to errors in that share.", "The magnons are from linear spin-wave theory without anisotropy. Their stiffness is the geometric mean of three principal values that run from 52 to 190 meV Å². The higher magnons would be broadened by the electrons' spin flips.", "The response is on a k-mesh of 729 points, with a smearing of 0.1 eV. The DFT code warned that this smearing is too wide for a gap on that mesh, so the couplings may be far from those at 0 K.", "A metal's distant couplings converge slowly. In our test on 142 metals of up to 16 atoms, by the force theorem, a k-mesh 1.5 times as fine, with the couplings faded out by 36 Å, changed the mean-field temperature by a median 1%. It changed those stiffnesses and magnon speeds that we would give as values by a median 3%, and one in ten by over 14%, and it reversed the order's stability against small turns in 9 of the metals.", "The remaining notes are on the crystal's structure and ground state.", "The Cu ions lie on a symmetry axis and, by a rough count from the net moment, may have their d level partly filled, and no run started from a Jahn–Teller distortion that alternates from ion to ion. So r²SCAN+U could have missed a gap that needs such a distortion, or an order of the orbitals or charges.", "The ground state's Fermi level lies about 0.3 eV below a gap of about 0.4 eV, with 1 hole between them for every 14 atoms.", "The crystal comes out as a metal with its U, which suits insulators: a U favours moments, and an order of charges or orbitals that would open a gap can be missed."]}, "run_times": {"this_property": ["r²SCAN single point (14 atoms, 5×5×5 k-mesh, spin-polarised, light settings): 19 s on 4 vCPUs (AMD EPYC).", "r²SCAN single point with exchange couplings (14 atoms, 9×9×9 k-mesh, spin-polarised): 12 min on 8 vCPUs (Intel Xeon).", "UppASD, classical Heisenberg Monte Carlo temperature scan with the model's ground state and spin waves (4 spins and 3,166 couplings per cell, supercells of some thousands of spins): 3.3 min on 2 vCPUs (AMD EPYC).", "Together these used 1.8 vCPU-hours."]}}